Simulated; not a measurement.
{"formula": "WH", "space_group": "P6_3/mmc", "property": "Seebeck coefficient against doping and temperature", "of": {"carriers": "electrons"}, "method": {"name": "Boltzmann equation at a constant relaxation time, on r²SCAN's bands with spin–orbit coupling", "program": "The DFT code and BoltzTraP2 26.3.1", "known_error": "In our tests on six undoped semimetals at 300 K, it had the wrong sign in four, and missed the measured coefficients by 9 to 177 μV/K. In later tests with the DFT code on ScAs and WSi₂, whose bands overlap by over 1 eV, it had the right signs, and missed their small coefficients by up to 7 μV/K. Our only test on a doped crystal whose bands overlap by over 0.1 eV in r²SCAN was Cu₃SbSe₄, which is really a semiconductor, and there it missed measured coefficients by up to 340 μV/K."}, "notes": ["Each mass is that of one parabolic band with as many electrons and the same conductivity or Seebeck coefficient. Those are of the electrons alone, and count the undoped crystal's own among them.", "The values without an axis are for grains of all orientations side by side.", "While one sign of carrier conducts, the coefficient depends on how the relaxation time changes with energy, and not on its length. The second set of values has scattering in proportion to the density of states, which in doped crystals missed measurements by more, nearly always falling short, and sometimes had the wrong sign. Among undoped semimetals it had the measured sign in CoSi, NbP, NbAs, TaAs and ScAs, but on r²SCAN's bands not in Fe₂VAl.", "Doping only moves the Fermi level in the static crystal's bands, which is crude at 10²¹ per cm³. Phonon drag and polarons are left out, and whether the crystal can be so doped or so heated isn't calculated."], "caution": "Some of these results are doubtful; see the notes after them.", "structure": {"cell": {"a": 2.927, "c": 4.734}, "sites": [["W", "2c", "1/3", "2/3", 0.25], ["H", "2a", 0, 0, 0]], "relaxed_in": "r²SCAN", "starting_structure": "a calculated one from the Open Quantum Materials Database"}, "values": {"net_doping_per_cm3": [1e+18, 1e+19, 1e+20, 1e+21], "seebeck_coefficient_microvolt_per_K": {"300 K": [0, 0, 0, -2], "600 K": [2, 2, 1, -1], "900 K": [3, 3, 2, 0]}, "seebeck_coefficient_with_scattering_by_density_of_states_microvolt_per_K": {"300 K": [7, 7, 8, 8], "600 K": [5, 5, 5, 6], "900 K": [-4, -4, -3, -3]}, "seebeck_coefficient_by_axis_microvolt_per_K": {"a": {"300 K": [-4, -4, -4, -7], "600 K": [-6, -6, -6, -9], "900 K": [-5, -5, -5, -8]}, "c": {"300 K": [3, 3, 3, 1], "600 K": [6, 6, 6, 4], "900 K": [7, 7, 7, 5]}}, "conductivity_over_relaxation_time_1e18_per_ohm_m_s": {"300 K": [370, 370, 370, 370], "600 K": [380, 380, 380, 380], "900 K": [390, 390, 390, 390]}, "conductivity_over_relaxation_time_by_axis_1e18_per_ohm_m_s": {"a": {"300 K": [210, 210, 210, 210], "600 K": [220, 220, 220, 220], "900 K": [220, 220, 220, 230]}, "c": {"300 K": [680, 680, 680, 680], "600 K": [700, 700, 700, 690], "900 K": [710, 710, 710, 710]}}, "undoped_seebeck_coefficient_microvolt_per_K": {"300 K": 0, "600 K": 2, "900 K": 3}, "undoped_seebeck_coefficient_with_scattering_by_density_of_states_microvolt_per_K": {"300 K": 7, "600 K": 5, "900 K": -4}, "undoped_seebeck_coefficient_by_axis_microvolt_per_K": {"a": {"300 K": -4, "600 K": -5, "900 K": -5}, "c": {"300 K": 3, "600 K": 6, "900 K": 7}}, "undoped_conductivity_over_relaxation_time_1e18_per_ohm_m_s": {"300 K": 370, "600 K": 380, "900 K": 390}, "undoped_conductivity_over_relaxation_time_by_axis_1e18_per_ohm_m_s": {"a": {"300 K": 210, "600 K": 220, "900 K": 220}, "c": {"300 K": 680, "600 K": 700, "900 K": 710}}, "undoped_carriers_of_each_sign_per_cm3": {"300 K": 4.9e+21, "600 K": 5.1e+21, "900 K": 5.4e+21}, "fermi_level_above_the_conduction_band_bottom_eV": {"300 K": [1.01, 1.01, 1.02, 1.05], "600 K": [1.01, 1.01, 1.01, 1.04], "900 K": [1.01, 1.01, 1.01, 1.04]}, "conductivity_mass_in_electron_masses": {"300 K": [1.2, 1.2, 1.2, 1.1], "600 K": [1.2, 1.2, 1.2, 1.1], "900 K": [1.2, 1.2, 1.2, 1.1]}, "seebeck_mass_in_electron_masses": {"300 K": [2.5, 2.5, 2.6, 3.0], "600 K": [2.2, 2.3, 2.3, 2.4], "900 K": [2.1, 2.1, 2.1, 2.2]}, "highest_power_factor_over_relaxation_time_1e10_W_per_m_K2_s": {"300 K": 0.21, "600 K": 0.058, "900 K": 5.4e-05}, "doping_at_that_power_factor_per_cm3": {"300 K": 1e+21, "600 K": 1e+21, "900 K": 1e+21}, "seebeck_coefficient_at_that_power_factor_microvolt_per_K": {"300 K": -2, "600 K": -1, "900 K": 0}, "overlap_of_these_bands_eV": 1.61}, "ground_state": {"method": "r²SCAN", "program": "dft", "energy_above_hull_meV_per_atom": 191, "magnetic_order": "none"}, "notes_on_the_results": {"notes": ["The undoped crystal's own electrons and holes change the coefficient by 10 μV/K or more up to 10²¹ per cm³ at 300 K, up to 10²¹ at 600 K and up to 10²¹ at 900 K, and the second set's often at heavier doping and lower temperature too. Those values, of which some even have their sign reversed, hang on the overlap, and on giving electrons and holes the same relaxation time. r²SCAN can close a real gap.", "The bands have an overlap of 1.61 eV, against an overlap of 2.01 eV without spin–orbit coupling. A narrow gap or an overlap can change much with the method, and these results with it.", "Within 0.3 eV of their bottom, the conduction bands have minima at A (one valley). Valleys with a barrier of under 15 meV between them count as one.", "BoltzTraP2 interpolated the bands from 598 k-points that symmetry leaves distinct, and misses further points in and around the overlap by about 11 meV.", "If the real crystal has a gap, even HSE06 may leave it too narrow or closed, since the structure was relaxed without one, which can move the bonds that set it.", "The undoped values hang on the overlap, and the coefficient above all on the assumption that electrons and holes have the same relaxation time. At 900 K the two sets disagree even in its sign, so the bands alone don't settle it.", "The highest power factor is sought among the dopings of 10¹⁷ to 10²¹ per cm³ that give the coefficient the carriers' own sign, and leave the Fermi level within 0.5 eV of the overlap. At 300, 600 and 900 K it is still rising at one of those limits. At 300, 600 and 900 K its coefficient is under 100 μV/K in size, so the carriers' own conduction of heat would leave a poor thermoelectric."]}, "run_times": {"this_property": ["r²SCAN+SOC single point with band energies (4 atoms, 1,764 k-points, bands at 105 k-points): 13 s on 4 vCPUs (Intel Xeon).", "r²SCAN+SOC single point with band energies, 2 runs (4 atoms, 1,764 k-points): 6 s (bands at 272 k-points) and 7 s (bands at 245 k-points) on 16 vCPUs (Intel Xeon).", "BoltzTraP2, band interpolation and Boltzmann transport (4 atoms, 7 bands, 598 irreducible k-points): 20 s on 4 vCPUs (AMD EPYC).", "BoltzTraP2, band interpolation and search for valleys (4 atoms, 7 bands, 598 irreducible k-points): 11 s on 4 vCPUs (AMD EPYC).", "Together these used 6.4 vCPU-minutes."]}}